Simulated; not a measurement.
{"formula": "K3Pm2DyTe6", "space_group": "C2/m", "property": "band gap", "method": {"name": "HSE06, without phonons or spin–orbit coupling, but for the values that name the coupling", "program": "our DFT code", "known_error": "In our tests on six semiconductors with 4f electrons in the core, HSE06's gap was narrower than the measured one, mostly an edge of absorption, by 0.35 eV on average and by up to 0.6."}, "notes": ["HSE06's band edges were sought on its k-mesh, at points where the ground state's bands lie at or near their edges, and where its own levels pointed to a narrower gap. So a place that symmetry doesn't fix is usually taken from those bands, and is only rough.", "Real 4f levels can lie within the gap, and absorb light below it.", "Coordinates of k are in the reciprocal axes of the conventional cell.", "The remaining notes are on the crystal's structure and ground state.", "Pm and Dy are calculated as trivalent, with their 4f electrons held in the core, so those moments and levels are left out. Their PAW files are pslibrary's, regenerated with an added f projector that was set by agreement with VASP.", "The ground state's values with spin–orbit coupling are our DFT code's without it, plus the changes that VASP finds in r²SCAN, since our DFT code can't add it with our PAW files that hold 4f electrons in the core."], "caution": "The crystal's structure or ground state is in some doubt; see the notes after the results.", "structure": {"cell": {"a": 7.83, "b": 13.563, "c": 8.517, "beta": 107.85}, "sites": [["K", "2a", 0, 0, 0], ["K", "4g", 0, 0.3313, 0], ["Pm", "4h", 0, 0.1664, 0.5], ["Dy", "2d", 0, 0.5, 0.5], ["Te", "4i", 0.2448, 0, 0.7156], ["Te", "8j", 0.2352, 0.3363, 0.7148]], "relaxed_in": "r²SCAN+rVV10", "starting_structure": "a calculated one from the Alexandria database"}, "values": {"band_gap_eV": 1.87, "gap_type": "indirect", "valence_top_at": "Γ", "conduction_bottom_at": "zone-boundary point k = (0, 1, 0)", "least_direct_gap_eV": 2.5, "least_direct_gap_at": "near k = (0, 0.84, 0)", "band_gap_with_spin_orbit_eV": 1.58, "least_direct_gap_with_spin_orbit_eV": 2.38}, "ground_state": {"method": "r²SCAN+rVV10", "program": "our DFT code", "energy_above_hull_meV_per_atom": 1, "band_gap_eV": 1.51, "band_gap_with_spin_orbit_eV": 1.22, "magnetic_order_without_4f_moments": "none"}, "notes_on_the_results": {"notes": ["The gap with spin–orbit coupling is HSE06's, less the 0.29 eV that the coupling takes from the gap in VASP's r²SCAN on this structure. That is only an estimate, and may be too wide, since VASP's band edges weren't searched for. The least direct gap with it is estimated in the same way. The coupling can't be added in our DFT code, since our PAW files with 4f electrons in the core are only scalar-relativistic.", "The remaining notes are on the crystal's structure and ground state.", "The ground state's band edges weren't searched for again with spin–orbit coupling, so its gap with that may be too wide."]}, "run_times": {"this_property": ["Our DFT code, HSE06 single point with band energies (12 atoms, 3×3×3 k-mesh, bands at 8 k-points): 5.4 min on 16 vCPUs (Intel Xeon)."]}}